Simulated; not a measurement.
{"material": "amorphous SiO₂/largely crystalline HfO₂ with an oxide layer of 50% Rb and 50% Tb", "family": "dipole layers between amorphous silica and largely crystalline hafnia", "design": {"dopant": "Rb", "codopant": "Tb", "share": 50}, "added_cations_1e14_per_cm2": {"Rb": 3.63, "Tb": 3.63}, "method": "Learned potentials made this structure. NEP89 quenched the two films, and PET-MAD relaxed them, and then, with every mass set to 25 u, melted the middle of the stack at 5000 K, held it at 3200 K for 4.5 ps, cooled it to 1400 K in 9 ps and then to 100 K, and relaxed it. r²SCAN in our DFT code at 500 eV (PAW, Γ point, dipole correction) then relaxed it for up to 12 steps, towards 0.12 eV/Å. Atoms tagged 0 stayed where the potentials put them, and those tagged 2 moved as one body. The undoped stacks' and crystalline oxides' values were calculated beforehand in our DFT code, with the same PAW files. A threshold shift is the vacuum step of a blank, which is the same stack with a layer of HfO₂, less this stack's. The learned potential is poor for open 4f shells, so it melted Y in place of Tb, and only the DFT relaxation tells the two apart. There Tb is trivalent, with its 4f electrons held in the core, so their levels are left out of the gap.", "check_against_measurements": "This method missed its check: for six elements, differences between mean shifts were 0.32 V off, where 0.25 was allowed and predicting no change gives 0.44. That supports a large change's direction, and not its size. The other quantities are unchecked. No measured shift was compared for Rb. No measured shift was compared for Tb.", "limits": "There is no silicon channel, gate metal or fixed charge, and the layer was put at the interface by hand. The potentials have no explicit long-range electrostatics. PET-MAD's energies favour large dipoles more than r²SCAN's do, so it probably exaggerates differences between layers. The slab's free faces can set its gap. The melt's height is fixed by an assumed volume for each oxide, which the added thickness mostly repeats.", "note": "This is one small glass. Its step scatters from glass to glass by 0.6 to 1.2 V, depending on the layer, so only the mean of many is a prediction. A state's shares are as our DFT code divides it among the atoms, and another division would give other shares.", "caution": "Some of these results are doubtful; see the notes after them.", "zero_of_the_shifts": "The blank only adds HfO₂ to HfO₂, which should shift nothing, yet its vacuum step lies 0.26 ± 0.05 V from that of the stack with no layer, for an unknown cause. So the zero of these shifts is unsure by about that much, and those from the blank were mostly more negative than the measured ones.", "threshold_shift_of_all_cells_V": {"mean": -1.155, "standard_error": 0.095, "cells": 125, "mean_from_the_stack_with_no_layer": -0.887}, "r2SCAN": {"vacuum_step_hafnia_less_silica_eV": -1.493, "slab_gap_eV": 2.312, "highest_filled_state_shares": {"O": 0.95, "Si": 0.05, "Hf": 0.0, "Rb": 0.01, "Tb": 0.0}, "lowest_empty_state_shares": {"O": 0.42, "Si": 0.0, "Hf": 0.57, "Rb": 0.0, "Tb": 0.01}, "threshold_shift_V": -0.077, "largest_force_left_eV_per_angstrom": 1.166, "dopants": {"Rb": {"effective_coordination_number": 5.84, "oxygen_bond_angstrom": 2.922, "share_of_its_oxygens_on_Si": 0.95, "share_of_its_oxygens_on_Hf": 0.05}, "Tb": {"effective_coordination_number": 5.17, "oxygen_bond_angstrom": 2.273, "share_of_its_oxygens_on_Si": 0.42, "share_of_its_oxygens_on_Hf": 0.58}}, "Si_O_Si_bridges": 43, "oxygens_on_one_Si": 10, "O_O_bonds": 0}, "structure_from_the_learned_potentials": {"cell_angstrom": [10.5, 10.5, 29.0], "elements": "O Si Si O O Si Si O O Si O O O O O O Si Si O O O O O Si O O O O O Si O O Si Si Si O O O O O Si O Si O O Si O Si O O O O O O Si Si Si O Si O Si O O O O O Si Si Si O O O O O O O Hf O O Hf Hf O Hf O Hf O O Hf O O O Hf O O Hf O Hf O O Hf O O O O Hf O O O Hf Hf O O O Hf O Hf O Hf O O O Hf O Hf O Hf O O O Hf O O Hf O O Hf O Hf O O O Hf O O Rb Tb Tb O Rb O O O O O O Rb O Tb Tb Rb", "tags": "0111011010010010000011001111000001011000110100110100011000110100110110001221211212112121121222211112112222122112222121112112211212111221221121221111111111111111", "positions_angstrom": [[3.617, 1.126, 7.208], [1.627, 1.326, 10.756], [8.252, 1.276, 11.732], [8.35, 1.229, 10.104], [2.63, 7.328, 5.382], [1.175, 7.404, 16.343], [5.508, 1.502, 10.95], [6.095, 4.151, 5.619], [8.367, 10.329, 14.722], [1.507, 3.139, 6.004], [9.418, 0.23, 5.836], [1.879, 8.162, 9.861], [2.141, 4.634, 5.765], [0.182, 6.115, 5.828], [6.002, 2.8, 10.01], [10.441, 2.784, 5.672], [6.279, 2.517, 5.809], [1.749, 6.162, 6.158], [7.219, 9.412, 6.687], [8.988, 1.961, 7.758], [2.07, 10.341, 11.21], [8.555, 2.612, 12.551], [2.459, 2.173, 5.108], [8.832, 9.543, 6.788], [6.798, 8.768, 11.06], [5.372, 0.234, 9.901], [0.182, 9.238, 13.884], [4.238, 8.698, 10.942], [9.32, 8.074, 6.392], [2.61, 7.685, 8.477], [4.846, 8.746, 6.148], [6.202, 2.205, 7.408], [6.778, 5.261, 6.609], [9.158, 9.583, 13.549], [9.443, 6.507, 6.764], [0.339, 1.22, 9.713], [6.672, 0.982, 11.986], [1.699, 2.822, 7.599], [9.465, 6.393, 8.395], [7.808, 2.2, 5.357], [1.778, 9.065, 13.915], [8.419, 8.209, 12.963], [3.26, 8.761, 5.925], [0.309, 5.794, 10.592], [5.09, 1.649, 5.092], [9.194, 1.832, 6.134], [2.807, 1.805, 9.724], [2.612, 8.842, 11.128], [9.324, 9.931, 8.287], [9.535, 8.337, 10.454], [3.969, 6.852, 8.791], [2.619, 8.9, 7.403], [6.53, 4.688, 8.109], [2.276, 8.184, 12.599], [8.187, 8.0, 11.345], [3.077, 2.262, 8.235], [6.088, 8.315, 7.055], [6.265, 6.781, 6.564], [9.734, 6.744, 9.988], [9.07, 7.716, 18.228], [3.602, 1.123, 5.578], [4.331, 1.925, 11.922], [8.343, 5.433, 6.264], [1.749, 6.509, 7.765], [9.186, 0.061, 12.243], [5.112, 1.185, 14.761], [5.746, 3.326, 8.486], [9.445, 0.9, 8.966], [5.557, 9.118, 10.052], [5.972, 8.356, 8.687], [3.092, 10.142, 5.075], [4.138, 3.494, 8.336], [6.634, 2.564, 20.197], [0.25, 7.873, 21.902], [0.299, 9.624, 23.856], [1.423, 9.487, 20.195], [1.665, 9.622, 22.382], [2.057, 6.062, 16.658], [9.055, 1.052, 18.116], [6.914, 2.616, 22.4], [10.433, 7.894, 19.728], [5.502, 0.871, 21.912], [7.797, 2.666, 18.426], [4.178, 6.101, 20.1], [9.505, 4.367, 23.492], [1.386, 6.187, 20.066], [8.357, 9.62, 23.922], [10.461, 4.332, 19.827], [3.667, 7.849, 18.321], [8.025, 4.366, 22.113], [2.068, 8.284, 15.314], [6.914, 6.117, 22.4], [3.1, 9.621, 23.916], [8.359, 6.12, 23.922], [1.664, 2.622, 22.379], [4.074, 9.636, 20.06], [5.221, 7.863, 19.798], [1.263, 4.14, 18.246], [9.358, 6.088, 20.114], [6.917, 9.618, 22.396], [3.946, 0.665, 18.002], [9.296, 2.708, 19.961], [5.544, 2.616, 23.872], [5.498, 4.365, 21.914], [1.663, 6.123, 22.382], [2.78, 7.873, 22.098], [6.989, 2.693, 16.398], [8.028, 7.868, 22.108], [9.504, 7.869, 23.492], [5.224, 4.326, 19.83], [6.652, 6.156, 20.333], [5.499, 7.862, 21.913], [8.358, 2.616, 23.925], [9.506, 0.869, 23.491], [5.544, 6.114, 23.872], [5.129, 1.784, 16.534], [0.248, 4.371, 21.9], [5.261, 0.796, 19.811], [6.612, 9.631, 20.209], [1.546, 2.255, 12.045], [0.301, 2.622, 23.857], [2.645, 2.561, 18.403], [9.43, 9.66, 19.935], [4.247, 4.37, 23.494], [5.543, 9.618, 23.863], [2.768, 6.013, 18.58], [9.951, 3.235, 15.153], [2.782, 0.87, 22.096], [1.13, 8.207, 17.833], [4.247, 7.869, 23.494], [6.505, 7.707, 18.257], [4.097, 2.495, 19.86], [10.421, 0.957, 19.716], [2.778, 4.374, 22.098], [0.3, 6.12, 23.858], [2.641, 9.63, 18.609], [0.253, 0.876, 21.9], [4.248, 0.869, 23.492], [9.107, 4.489, 18.056], [1.365, 2.623, 20.242], [8.03, 0.868, 22.105], [7.839, 6.148, 18.718], [3.101, 2.621, 23.908], [3.101, 6.123, 23.913], [5.517, 9.238, 13.698], [8.299, 2.06, 14.741], [0.113, 4.685, 16.446], [8.228, 6.43, 10.859], [9.877, 5.209, 13.04], [6.601, 4.462, 18.399], [2.639, 10.392, 14.001], [10.321, 6.768, 15.766], [1.4, 0.86, 18.308], [3.83, 4.368, 18.312], [3.312, 2.621, 16.381], [8.824, 3.931, 9.798], [6.422, 0.958, 18.133], [7.899, 9.604, 18.373], [3.16, 1.845, 13.687], [2.879, 4.969, 10.504]]}, "structure_after_r2SCAN": {"cell_angstrom": [10.5, 10.5, 29.0], "elements": "O Si Si O O Si Si O O Si O O O O O O Si Si O O O O O Si O O O O O Si O O Si Si Si O O O O O Si O Si O O Si O Si O O O O O O Si Si Si O Si O Si O O O O O Si Si Si O O O O O O O Hf O O Hf Hf O Hf O Hf O O Hf O O O Hf O O Hf O Hf O O Hf O O O O Hf O O O Hf Hf O O O Hf O Hf O Hf O O O Hf O Hf O Hf O O O Hf O O Hf O O Hf O Hf O O O Hf O O Rb Tb Tb O Rb O O O O O O Rb O Tb Tb Rb", "tags": "0111011010010010000011001111000001011000110100110100011000110100110110001221211212112121121222211112112222122112222121112112211212111221221121221111111111111111", "positions_angstrom": [[3.617, 1.126, 7.208], [1.627, 1.354, 10.66], [8.316, 1.115, 11.896], [8.525, 1.018, 10.279], [2.63, 7.328, 5.382], [1.639, 6.976, 15.908], [5.543, 1.565, 10.997], [6.095, 4.151, 5.619], [8.62, 9.416, 15.118], [1.507, 3.139, 6.004], [9.418, 0.23, 5.836], [1.778, 8.195, 9.789], [2.141, 4.634, 5.765], [0.182, 6.115, 5.828], [6.036, 2.831, 10.008], [10.441, 2.784, 5.672], [6.279, 2.517, 5.809], [1.749, 6.162, 6.158], [7.219, 9.412, 6.687], [8.988, 1.961, 7.758], [1.916, 10.354, 11.216], [9.049, 2.286, 12.728], [2.459, 2.173, 5.108], [8.832, 9.543, 6.788], [6.661, 8.672, 11.104], [5.5, 0.289, 9.937], [0.057, 8.53, 13.541], [4.15, 8.836, 10.802], [9.32, 8.074, 6.392], [2.61, 7.685, 8.477], [4.846, 8.746, 6.148], [6.202, 2.205, 7.408], [6.778, 5.261, 6.609], [9.007, 8.941, 13.647], [9.443, 6.507, 6.764], [0.404, 1.286, 9.556], [6.73, 1.191, 12.037], [1.699, 2.822, 7.599], [9.465, 6.393, 8.395], [7.808, 2.2, 5.357], [1.621, 8.868, 13.699], [8.138, 7.753, 12.948], [3.26, 8.761, 5.925], [0.211, 5.771, 10.668], [5.09, 1.649, 5.092], [9.194, 1.832, 6.134], [2.901, 1.663, 9.68], [2.548, 8.899, 11.004], [9.324, 9.931, 8.287], [9.369, 8.246, 10.533], [3.969, 6.852, 8.791], [2.619, 8.9, 7.403], [6.53, 4.688, 8.109], [2.345, 8.124, 12.435], [7.979, 7.788, 11.294], [3.077, 2.262, 8.235], [6.088, 8.315, 7.055], [6.265, 6.781, 6.564], [9.652, 6.685, 9.99], [9.634, 7.269, 17.605], [3.602, 1.123, 5.578], [4.327, 1.938, 11.941], [8.343, 5.433, 6.264], [1.749, 6.509, 7.765], [8.877, -0.224, 12.708], [5.171, 0.247, 14.417], [5.746, 3.326, 8.486], [9.468, 0.882, 8.965], [5.53, 9.165, 10.014], [5.972, 8.356, 8.687], [3.092, 10.142, 5.075], [4.138, 3.494, 8.336], [7.199, 2.173, 19.562], [0.797, 7.453, 21.261], [0.846, 9.204, 23.216], [1.964, 9.104, 19.577], [2.211, 9.202, 21.741], [2.696, 5.722, 16.017], [9.725, 0.762, 17.237], [7.46, 2.196, 21.759], [10.944, 7.49, 19.142], [6.049, 0.45, 21.271], [8.345, 2.246, 17.762], [4.746, 5.733, 19.484], [10.052, 3.947, 22.851], [1.933, 5.762, 19.514], [8.904, 9.2, 23.281], [11.002, 3.911, 19.212], [4.271, 7.482, 17.673], [8.572, 3.946, 21.472], [2.25, 8.191, 15.021], [7.46, 5.697, 21.759], [3.647, 9.2, 23.275], [8.906, 5.7, 23.281], [2.211, 2.202, 21.738], [4.627, 9.248, 19.441], [5.823, 7.484, 19.139], [1.905, 3.811, 17.714], [9.89, 5.636, 19.475], [7.463, 9.198, 21.755], [4.527, 0.325, 17.428], [9.848, 2.256, 19.292], [6.09, 2.196, 23.232], [6.045, 3.945, 21.273], [2.21, 5.702, 21.741], [3.326, 7.453, 21.457], [7.725, 2.093, 15.67], [8.575, 7.448, 21.468], [10.05, 7.449, 22.851], [5.817, 3.939, 19.185], [7.217, 5.716, 19.662], [6.046, 7.441, 21.272], [8.905, 2.196, 23.284], [10.052, 0.449, 22.85], [6.091, 5.694, 23.232], [5.702, 1.271, 15.853], [0.795, 3.951, 21.259], [5.862, 0.389, 19.185], [7.164, 9.198, 19.544], [1.539, 2.376, 11.857], [0.847, 2.202, 23.216], [3.281, 2.169, 17.835], [9.98, 9.31, 19.146], [4.793, 3.95, 22.853], [6.09, 9.198, 23.222], [3.332, 5.659, 18.029], [11.308, 2.484, 14.763], [3.329, 0.45, 21.455], [1.694, 7.629, 17.444], [4.794, 7.449, 22.853], [7.067, 7.258, 17.572], [4.679, 2.108, 19.286], [11.003, 0.546, 19.024], [3.324, 3.954, 21.457], [0.846, 5.7, 23.217], [3.221, 9.232, 18.021], [0.8, 0.456, 21.259], [4.795, 0.449, 22.852], [9.712, 4.036, 17.378], [1.923, 2.194, 19.594], [8.577, 0.448, 21.464], [8.411, 5.712, 18.041], [3.648, 2.201, 23.268], [3.648, 5.703, 23.272], [5.152, 8.192, 13.718], [9.543, 1.253, 14.696], [0.867, 4.223, 15.884], [8.079, 6.276, 10.702], [9.652, 4.972, 12.994], [7.171, 4.016, 17.69], [1.915, 10.398, 13.927], [10.831, 6.282, 15.302], [2.005, 0.451, 17.66], [4.4, 4.004, 17.734], [3.93, 2.318, 15.802], [8.861, 3.811, 9.815], [7.016, 0.556, 17.523], [8.471, 9.177, 17.49], [2.934, 1.71, 13.645], [2.84, 4.992, 10.461]]}, "notes_on_the_results": {"known_limit": "Where our DFT code holds a lanthanide's 4f shell in the core, it uses pslibrary's PAW files with an added f projector. That projector was set by agreement with VASP, so a repeat in VASP isn't wholly independent. "}, "run_times": ["melt and quench of 2 cells with the learned potential PET-MAD, 64 runs (160 atoms): 2,003 to 4,885 s each on 4 vCPUs (AMD EPYC, Intel Xeon).", "r²SCAN relaxation in our DFT code, 125 runs (160 atoms): 117 to 984 s each on 16 vCPUs (AMD EPYC, Intel Xeon).", "HSE06 single point in our DFT code, 4 runs (160 atoms): 508 to 634 s each on 16 vCPUs (AMD EPYC)."]}